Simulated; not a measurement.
{"formula": "HgZnS2", "space_group": "I-42d", "property": "elastic stiffness", "method": {"name": "r²SCAN, from the stresses under strains of about 1% with the atoms relaxed, at 0 K", "program": "dft", "known_error": "In our tests of r²SCAN on semiconductors and insulators without moments, the bulk modulus was typically 6% from the measured one (167 crystals), and the shear modulus 4%, mostly too high (57)."}, "notes": ["The constants are the independent ones, in Voigt's notation, with x along a and y in the plane of a and b.", "The first three moduli are a polycrystal's, as Hill's means of Reuss's and Voigt's bounds, and they give the sound speeds and the Debye temperature. The hydrostatic bulk modulus is a single crystal's, in the limit of zero pressure. The minimum conductivity is Cahill's estimate of what vibrations alone would carry in the same solid fully disordered, at high temperature, and isn't the crystal's.", "An elastically stable crystal can still have unstable vibrations.", "The values leave out spin–orbit coupling."], "caution": "The crystal's structure or ground state is in some doubt; see the notes after the results.", "structure": {"cell": {"a": 5.684, "c": 11.142}, "sites": [["Hg", "4a", 0, 0, 0], ["Zn", "4b", 0, 0, 0.5], ["S", "8d", 0.2844, 0.25, 0.125]], "relaxed_in": "r²SCAN", "starting_structure": "a calculated one from the Alexandria database"}, "values": {"bulk_modulus_GPa": 68.1, "shear_modulus_GPa": 23.8, "young_modulus_GPa": 63.8, "poisson_ratio": 0.34, "elastically_stable": true, "elastic_constants_GPa": {"C11": 88.1, "C12": 59.7, "C13": 58.6, "C33": 83.5, "C44": 33.8, "C66": 34.8}, "density_g_per_cm3": 6.09, "hydrostatic_bulk_modulus_GPa": 68.1, "bulk_modulus_bounds_GPa": [68.1, 68.1], "shear_modulus_bounds_GPa": [21.5, 26.0], "universal_anisotropy_index": 1.0, "bulk_over_shear_modulus": 2.87, "young_moduli_along_x_y_z_GPa": [39.6, 39.6, 37.0], "linear_compressibilities_along_x_y_z_per_TPa": [4.55, 4.55, 5.59], "longitudinal_sound_speed_km_per_s": 4.05, "transverse_sound_speed_km_per_s": 1.97, "mean_sound_speed_km_per_s": 2.22, "debye_temperature_K": 234, "minimum_lattice_thermal_conductivity_W_per_m_K": 0.56}, "ground_state": {"method": "r²SCAN", "program": "dft", "energy_above_hull_meV_per_atom": 22, "magnetic_order": "none"}, "notes_on_the_results": {"notes": ["The remaining notes are on the crystal's structure and ground state.", "Without spin–orbit coupling, a narrow gap in r²SCAN of a compound of Sb, Te, Hg or Tl can be too wide as well as too narrow."]}, "run_times": {"this_property": ["r²SCAN relaxation in a fixed cell for the elastic constants, 5 runs (8 atoms, 288 k-points): from 5 s (1 step) to 22 s (5 steps) on 16 vCPUs (AMD EPYC), summing to 74 s."]}}